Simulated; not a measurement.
{"formula": "HfTiCu2Si4", "space_group": "P4mm", "property": "electric field gradients and quadrupole couplings", "method": {"name": "r²SCAN", "program": "dft", "known_error": "In our tests on 74 crystals, 83 quadrupole couplings of various elements lay typically 10% from the measured ones, and within 25% four times in five, though small ones can be far off."}, "notes": ["The gradients are for atoms at rest. Vzz is the tensor's principal value of largest size. A coupling is the size of eQVzz/h, for the isotope's tabulated quadrupole moment Q (Stone, IAEA, INDC(NDS)-0833, 2021). A site's number counts its element's sites in the structure's order.", "Spin–orbit coupling is left out, which can move the gradients at and beside Hf. In our tests it moved some heavy elements' by next to nothing, and Bi's in Bi₂Se₃ by over half."], "caution": "Some of these results are doubtful; see the notes after them.", "structure": {"cell": {"a": 3.617, "c": 8.756}, "sites": [["Hf", "1a", 0, 0, 0], ["Ti", "1b", 0.5, 0.5, 0.4655], ["Cu", "2c", 0.5, 0, 0.7212], ["Si", "1a", 0, 0, 0.5408], ["Si", "1b", 0.5, 0.5, 0.8981], ["Si", "2c", 0.5, 0, 0.2421]], "relaxed_in": "r²SCAN", "starting_structure": "a calculated one from the Open Quantum Materials Database"}, "values": {"sites": {"Hf": {"Vzz_1e21_V_per_m2": 2.44, "asymmetry": 0.0, "isotope": "177Hf", "quadrupole_coupling_size_MHz": 199, "highest_NQR_line_MHz": 42.6}, "Ti": {"Vzz_1e21_V_per_m2": -1.37, "asymmetry": 0.0, "isotope": "49Ti", "quadrupole_coupling_size_MHz": 8.16, "highest_NQR_line_MHz": 1.75}, "Cu": {"Vzz_1e21_V_per_m2": -1.09, "asymmetry": 0.48, "Vzz_axis": "at right angles to c", "isotope": "63Cu", "quadrupole_coupling_size_MHz": 5.82, "highest_NQR_line_MHz": 3.02}, "Si1": {"Vzz_1e21_V_per_m2": 3.94, "asymmetry": 0.0}, "Si2": {"Vzz_1e21_V_per_m2": 3.54, "asymmetry": 0.0}, "Si3": {"Vzz_1e21_V_per_m2": -3.56, "asymmetry": 0.2}}}, "ground_state": {"method": "r²SCAN", "program": "dft", "energy_above_hull_meV_per_atom": 14, "magnetic_order": "none"}, "notes_on_the_results": {"notes": ["By Löwdin's projections, Cu's d orbitals hold 9.68 electrons, and dxy + dx²−y² − (dxz + dyz)/2 − dz² is −0.02, with z along the axis of Vzz. These counts move charge from anions to cations, so they compare only between sites with like neighbours, and to about 0.03 electron. A positive imbalance makes Vzz more positive, but uneven p orbitals, which aren't counted, often outweigh it.", "At Hf, Ti, Si1, Si2 and Si3, a coarser mesh of k-points may change the gradient by up to a quarter, or by 0.04 × 10²¹ V/m² where it is small."]}, "run_times": {"this_property": ["r²SCAN single point with electric field gradients (8 atoms, 3,468 k-points): 24 s on 16 vCPUs (AMD EPYC).", "r²SCAN single point with electric field gradients (8 atoms, 1,620 k-points): 41 s on 4 vCPUs (AMD EPYC).", "r²SCAN single point (8 atoms, 768 k-points): 33 s on 4 vCPUs (AMD EPYC).", "Together these used 11 vCPU-minutes."]}}